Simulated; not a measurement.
{"title": "On fluorinated α-Al₂O₃(0001), with 10.2 F per nm², one Al atom takes 2 acac in exchange for the surface's halide", "sort": "ligand exchange", "process": "A model of a step in thermal atomic layer etching. Materials and reagents are varied systematically, so this pair needn't be a known or workable etch.", "surface": "fluorinated α-Al₂O₃(0001), with 10.2 F per nm². The reacting atom is one of the top Al atoms, chosen for its bonds to F. As prepared it has 2 O and 2 F as neighbours, of which 1 F is terminal. But the starting surface here is a rebuilt form that a search found, 0.97 eV below the prepared one in r²SCAN+rVV10, in which the Al atom has moved 5.5 Å and has 3 F and 3 O as neighbours.", "notation": "Each energy is that of its equation's right side less the left, so it's negative where energy is released. What isn't in square brackets is a gas. acac is acetylacetonate.", "series": [{"series": "On fluorides and fluorinated surfaces, a metal atom takes 2 acac in exchange for the surface's halide", "what_changes": "the surface", "here": "fluorinated α-Al₂O₃(0001), with 10.2 F per nm²"}, {"series": "On surfaces of Al₂O₃ that end in a halide, a metal atom takes 2 acac in exchange for the surface's halide", "what_changes": "the face or the site", "here": "fluorinated α-Al₂O₃(0001), with 10.2 F per nm²"}, {"series": "On fluorinated α-Al₂O₃(0001), with 10.2 F per nm², one Al atom takes 2 of an anionic ligand in exchange for the surface's halide", "what_changes": "the ligand", "here": "acac"}, {"series": "On fluorinated α-Al₂O₃(0001), with 10.2 F per nm², one Al atom takes one acac after another", "what_changes": "their number", "here": 2}], "method": {"slab": "The slab was cut from the bulk crystal, with 4 Al–O₃–Al layers, of which the lowest is held. Some of the top layer's O were each exchanged for two F, at places that were sought with the learned potential PET-MAD and ranked in r²SCAN+rVV10. Its back has the same ending, which is held too. For this record DFT relaxed all but the 42 held atoms of the slab's 154 (Al₅₆O₇₀F₂₈), in a periodic cell of 12.58 by 12.58 Å at 120° (1.37 nm²) that is 30 Å high.", "dft": "Plane-wave PAW DFT in our DFT code, with a cutoff of 570 eV (around which the plane waves fade out), the Γ point alone, Gaussian smearing of 0.02 eV and a dipole correction. Each gas is one molecule in a box, at the same cutoff. Structures were converged on r²SCAN+rVV10's own forces, to 0.03 eV/Å unless a doubt says otherwise, by our optimiser, in which a learned potential only chooses the next point. Each energy is then a single point with a search for lower electronic states, magnetic ones included. The values in HSE06-D3(BJ), rev-vdW-DF2, RPBE and ωB97M-V are such single points on r²SCAN+rVV10's structures, and not those methods' own minima or saddles. RPBE has no dispersion term, so can put a state that dispersion binds, as it does a large adsorbed molecule, far too high.", "search": "Each changed surface was searched with the potential PET-MAD-S 1.6, learned from r²SCAN without spin, with D3(BJ) added, in 432 to 672 relaxations from random starts, short hot dynamics, ligands placed anew and hops of anions. Only forms in which every ligand is whole and bonded to the reacting atom, and no other metal atom has moved by over 1.6 Å, were counted. Those counts include a deeper search, from new starts and with more moves of anions, for the starting surface, the surface with 1 acac on its Al atom and 1 F fewer, the surface with 2 acac on its Al atom and 2 F fewer and the surface without its Al atom and 3 F. The prepared surface stays the start unless DFT puts another form over 0.1 eV lower. A further search began from a form of the state before that DFT had relaxed. The vacancy was also searched without the limit on moves, which found nothing over 0.1 eV below the given form. More starts were then made from these states' forms and their relatives' (with other ligands, or more or fewer, on this slab or a like one), and most were first relaxed and ranked with a second learned potential. Such a start led DFT to the given form of [the starting surface] and [the surface without its Al atom and 3 F]. This record's counts and times leave out that ranking, and the starts that weren't kept. Molecules' shapes and spins were searched with the learned potential OrbMol-v2. DFT relaxed the lowest one or few of each, and its own lowest is given. A lower form may exist."}, "known_errors": ["This sort missed our check against the temperatures at which chlorosilanes and TiCl₄ begin to etch fluoride powders, which tests only an order. Over 17 cases, the energy of an atom's whole removal from one flat face in r²SCAN+rVV10 put 28 of 38 like pairs (74%) in the measured order, where the mark was 75% and chance gives 50%. Those cases rest on seven slabs, and no other ligand or sort of surface was tested.", "A search with twice the effort and another seed led DFT to a form of one of the changed surfaces over 0.1 eV lower in 11 of 46 repeated cases (by up to 1.33 eV). Those repeats were made without any deeper search. On halides, slabs with 1.5 to 2.1 times the atoms changed 12 cases' energies by 0.076 eV on average (2.1% of their mean size), and by at most 0.22. VASP, on the same structures and where it found the same total moments, changed 26 cases' energies by 0.035 eV on average (1.3% of their mean size), and by at most 0.18. A finer k-mesh changed 24 cases' energies by 0.007 eV on average (0.2% of their mean size), and by at most 0.08.", "With two or more ligands on the atom, one search alone can miss a far lower form. ", "Molecules and crystals passed our check of the changes between like cases, against measured or tabulated enthalpies, which include the vibrations that these energies lack. r²SCAN+rVV10's mean errors, with their shares of the enthalpies' mean size, were 0.17 eV (5%) for 19 sublimations of halides, 0.10 eV (9%) for 13 gaseous dimers and adducts, 0.31 eV (33%) for 9 gas reactions that each exchange two to four F for Cl (half of it from InF₃ alone) and 0.33 eV (35%) for 4 reactions that form gaseous acetylacetonates. In the first two groups its values mostly lie above the enthalpies. On r²SCAN+rVV10's structures the four shares were 4, 8, 50 and 52% in HSE06-D3(BJ); 11, 10, 39 and 46% in rev-vdW-DF2; 43, 42, 41 and 53% in RPBE; 4, 5, 35 and 24% in ωB97M-V.", "Energies are electronic ones, extrapolated to no smearing, with no zero-point, thermal or entropy terms and no spin–orbit coupling. They hold for this slab and coverage, and the slab's size wasn't varied for this case.", "These are differences between minima. No barrier was calculated, nor any decomposition of the ligands, and each gas is the one written molecule, though some would condense or form larger ones."], "doubts": ["Some of these results are doubtful; see the notes after them."], "values": [{"quantity": "energy to take up the last ligand from its acid", "definition": "[the surface with 1 acac on its Al atom and 1 F fewer] + Hacac → [the surface with 2 acac on its Al atom and 2 F fewer] + HF", "eV": {"r²SCAN+rVV10": -0.47, "HSE06-D3(BJ)": -0.54, "rev-vdW-DF2": -0.33, "RPBE": 0.85, "ωB97M-V": -0.63}, "agreement": "The 4 methods with dispersion agree on the sign, and span 0.30 eV, or 64% of r²SCAN+rVV10's value. RPBE, without dispersion, has the opposite sign to r²SCAN+rVV10."}, {"quantity": "energy for the atom to leave with its ligands", "definition": "[the surface with 2 acac on its Al atom and 2 F fewer] → [the surface without its Al atom and 3 F] + AlF(acac)₂", "eV": {"r²SCAN+rVV10": 5.28, "HSE06-D3(BJ)": 5.32, "rev-vdW-DF2": 4.7, "RPBE": 2.26, "ωB97M-V": 5.32}, "agreement": "The 4 methods with dispersion agree on the sign, and span 0.62 eV, or 12% of r²SCAN+rVV10's value. RPBE, without dispersion, has the same sign as r²SCAN+rVV10."}, {"quantity": "energy for the atom to leave as its plain halide", "definition": "[the starting surface] → [the surface without its Al atom and 3 F] + AlF₃", "eV": {"r²SCAN+rVV10": 4.46, "HSE06-D3(BJ)": 4.29, "rev-vdW-DF2": 3.89, "RPBE": 2.86, "ωB97M-V": 4.3}, "agreement": "The 4 methods with dispersion agree on the sign, and span 0.57 eV, or 13% of r²SCAN+rVV10's value. RPBE, without dispersion, has the same sign as r²SCAN+rVV10."}, {"quantity": "energy of the whole removal from this site", "definition": "[the starting surface] + 2 Hacac → [the surface without its Al atom and 3 F] + AlF(acac)₂ + 2 HF", "eV": {"r²SCAN+rVV10": 3.35, "HSE06-D3(BJ)": 3.19, "rev-vdW-DF2": 3.02, "RPBE": 2.35, "ωB97M-V": 3.12}, "agreement": "The 4 methods with dispersion agree on the sign, and span 0.33 eV, or 10% of r²SCAN+rVV10's value. RPBE, without dispersion, has the same sign as r²SCAN+rVV10."}, {"quantity": "energy to take up the last ligand from another reagent", "definition": "[the surface with 1 acac on its Al atom and 1 F fewer] + Sn(acac)₂ → [the surface with 2 acac on its Al atom and 2 F fewer] + SnF(acac)", "eV": {"r²SCAN+rVV10": -0.7, "HSE06-D3(BJ)": -0.77, "rev-vdW-DF2": -0.59, "RPBE": 0.28, "ωB97M-V": -0.77}, "agreement": "The 4 methods with dispersion agree on the sign, and span 0.18 eV, or 26% of r²SCAN+rVV10's value. RPBE, without dispersion, has the opposite sign to r²SCAN+rVV10."}, {"quantity": "energy of the whole removal from this site by that reagent", "definition": "[the starting surface] + 2 Sn(acac)₂ → [the surface without its Al atom and 3 F] + AlF(acac)₂ + 2 SnF(acac)", "eV": {"r²SCAN+rVV10": 2.89, "HSE06-D3(BJ)": 2.73, "rev-vdW-DF2": 2.5, "RPBE": 1.21, "ωB97M-V": 2.83}, "agreement": "The 4 methods with dispersion agree on the sign, and span 0.39 eV, or 13% of r²SCAN+rVV10's value. RPBE, without dispersion, has the same sign as r²SCAN+rVV10."}], "states": {"about": "All of these are r²SCAN+rVV10's, unless a key names another method. An atom's number is its place in the cell, and a bonded neighbour is any atom within about 1.3 times the sum of the covalent radii. A slab's gap and edges are those of the whole thin slab at its k-points, surface states and underside included, so they aren't the material's own. Where a molecule has no bound empty level, its LUMO is a state of its box. The dipole is the whole cell's, and is positive where its positive end is on top. Numbers differ from state to state. Positions are those of the reacting atom, its ligands and their bonded neighbours, or of the atoms around a vacancy, with the vacuum along +z.", "each": [{"state": "the starting surface", "formula": "Al₅₆O₇₀F₂₈", "other_starts_relaxed_by_dft_lie_higher_by_eV": [0.2, 0.27, 0.4, 0.97], "bonded_neighbours_Å": {"Al144": "F136 1.73, F149 1.85, F150 1.91, O127 1.89, O125 1.92, O121 1.93"}, "bonds_that_tie_it_to_the_surface_Å": {"Al144": [1.73, 1.85, 1.89, 1.91, 1.92, 1.93]}, "bader_charges_e": {"Al144": 2.62}, "gap_eV": {"r²SCAN+rVV10": 5.84, "HSE06-D3(BJ)": 6.89}, "band_edges_from_the_vacuum_eV": {"r²SCAN+rVV10": {"highest_filled": -8.89, "lowest_empty": -3.05}, "HSE06-D3(BJ)": {"highest_filled": -9.8, "lowest_empty": -2.9}}, "dipole_e_Å": 0.89, "positions_Å": "O121 10.51 3.51 14.92; O125 9.64 1.13 14.73; O127 12.09 1.51 14.76; F136 9.49 2.67 16.96; Al144 10.77 1.96 16.04; F149 10.54 0.27 16.77; F150 12.40 2.51 16.88"}, {"state": "the surface with 1 acac on its Al atom and 1 F fewer", "formula": "Al₅₆C₅H₇O₇₂F₂₇", "other_starts_relaxed_by_dft_lie_higher_by_eV": [0.1, 0.11, 0.27, 1.2, 1.2, 1.21, 1.48], "bonded_neighbours_Å": {"Al144": "F136 1.75, F151 1.92, O127 1.84, O154 1.89, O121 1.91, O125 1.94"}, "bonds_that_tie_it_to_the_surface_Å": {"Al144": [1.75, 1.84, 1.91, 1.92, 1.94]}, "ligands'_bonds_to_metal_atoms_Å": ["acac: O154–Al144 1.89, O154–Al145 2.04, O160–Al145 1.80"], "rise_from_its_starting_place_Å": -0.02, "bader_charges_e": {"Al144": 2.61, "O154": -1.43, "O160": -1.34, "sum over the ligands": -0.82}, "gap_eV": {"r²SCAN+rVV10": 3.82, "HSE06-D3(BJ)": 4.74}, "dipole_e_Å": 2.15}, {"state": "the surface with 2 acac on its Al atom and 2 F fewer", "formula": "Al₅₆C₁₀H₁₄O₇₄F₂₆", "other_starts_relaxed_by_dft_lie_higher_by_eV": [0.01, 0.03, 0.14, 1.76, 1.86, 1.86, 1.87], "bonded_neighbours_Å": {"Al144": "F151 1.76, O127 1.85, O121 1.90, O159 1.90, O125 1.91, O173 1.93"}, "bonds_that_tie_it_to_the_surface_Å": {"Al144": [1.76, 1.85, 1.9, 1.91]}, "ligands'_bonds_to_metal_atoms_Å": ["acac: O153–Al143 1.86, O159–Al143 2.06, O159–Al144 1.90", "acac: O167–Al145 1.82, O173–Al144 1.93, O173–Al145 2.02"], "rise_from_its_starting_place_Å": -0.01, "bader_charges_e": {"Al144": 2.61, "O153": -1.34, "O159": -1.42, "O167": -1.34, "O173": -1.43, "sum over the ligands": -1.71}, "gap_eV": {"r²SCAN+rVV10": 3.51, "HSE06-D3(BJ)": 4.48}, "band_edges_from_the_vacuum_eV": {"r²SCAN+rVV10": {"highest_filled": -6.52, "lowest_empty": -3.0}, "HSE06-D3(BJ)": {"highest_filled": -7.12, "lowest_empty": -2.64}}, "dipole_e_Å": 2.75, "positions_Å": "O121 10.53 3.50 14.90; O125 9.66 1.07 14.87; O127 12.14 1.43 14.82; Al143 9.87 -0.71 15.52; Al144 10.86 2.01 16.03; Al145 13.75 1.38 15.74; F151 9.58 2.73 16.99; O153 9.53 -1.93 16.88; C154 9.65 -2.01 18.13; C155 9.08 -3.20 18.80; C156 10.29 -1.00 18.88; C157 10.80 0.14 18.32; C158 11.44 1.15 19.20; O159 10.74 0.39 17.02; H160 9.13 -3.13 19.88; H161 9.64 -4.08 18.45; H162 8.05 -3.33 18.45; H163 10.38 -1.12 19.95; H164 12.51 1.23 18.98; H165 11.32 0.87 20.25; H166 10.99 2.13 19.05; O167 14.68 1.19 17.28; C168 15.08 2.21 17.94; C169 16.45 2.13 18.51; C170 14.29 3.37 18.11; C171 13.00 3.47 17.64; C172 12.08 4.58 17.99; O173 12.52 2.53 16.85; H174 17.15 2.17 17.67; H175 16.59 1.16 18.99; H176 16.67 2.94 19.20; H177 14.70 4.19 18.68; H178 12.59 5.37 18.53; H179 11.25 4.20 18.59; H180 11.63 4.99 17.09"}, {"state": "Hacac", "formula": "C₅H₈O₂", "bonded_neighbours_Å": {"H1": "O8 1.03"}, "bader_charges_e": {"H1": 0.65, "O8": -1.2}}, {"state": "HF", "formula": "HF", "bonded_neighbours_Å": {"H1": "F2 0.92"}, "bader_charges_e": {"H1": 0.72, "F2": -0.72}}, {"state": "the surface without its Al atom and 3 F", "formula": "Al₅₅O₇₀F₂₅", "other_starts_relaxed_by_dft_lie_higher_by_eV": [0.55, 0.56, 0.66, 0.76, 0.76, 0.93], "bonded_neighbours_Å": {"O125": "Al143 1.69, Al119 1.81, Al106 1.92", "O127": "Al144 1.74, Al113 1.78, Al106 1.87", "O121": "Al141 1.74, Al117 1.78, Al106 1.86", "Al141": "F147 1.64, F134 1.88, O133 1.74, O121 1.74", "Al143": "O125 1.69, O120 1.70, O129 1.71", "F148": "Al144 1.64", "Al119": "O133 1.77, O125 1.81, O88 1.90, O101 1.94, O98 2.00, F136 1.81", "F136": "Al119 1.81, Al110 1.83"}, "gap_eV": {"r²SCAN+rVV10": 5.66, "HSE06-D3(BJ)": 6.65}, "dipole_e_Å": 0.97, "positions_Å": "Al119 8.04 1.61 13.92; O121 10.47 3.60 14.77; O125 9.54 1.13 14.81; O127 12.18 1.55 14.78; F136 6.96 0.37 14.67; Al141 8.96 3.99 15.53; Al143 9.84 -0.53 15.00; F148 13.44 2.67 17.14"}, {"state": "AlF(acac)₂", "formula": "AlC₁₀H₁₄O₄F", "bonded_neighbours_Å": {"Al1": "F2 1.67, O23 1.83, O9 1.83, O17 1.88, O3 1.88"}, "bader_charges_e": {"Al1": 2.61, "F2": -0.88, "O3": -1.32, "O9": -1.35, "O17": -1.32, "O23": -1.35}, "homo_lumo_gap_eV": {"r²SCAN+rVV10": 3.81, "HSE06-D3(BJ)": 4.65}, "positions_Å": "Al1 11.21 10.45 8.78; F2 11.74 11.14 7.36; O3 9.68 9.68 7.99; C4 8.47 10.03 8.08; C5 7.51 9.33 7.17; C6 8.01 11.00 8.98; C7 8.88 11.64 9.86; C8 8.38 12.64 10.85; O9 10.15 11.43 9.89; H10 7.80 9.52 6.14; H11 7.59 8.25 7.33; H12 6.48 9.64 7.32; H13 6.96 11.24 9.02; H14 7.30 12.78 10.79; H15 8.65 12.31 11.86; H16 8.88 13.59 10.69; O17 12.66 11.11 9.79; C18 13.66 10.50 10.25; C19 14.74 11.35 10.85; C20 13.79 9.10 10.23; C21 12.79 8.29 9.71; C22 12.91 6.80 9.73; O23 11.71 8.74 9.18; H24 15.56 10.76 11.25; H25 14.31 11.97 11.64; H26 15.12 12.03 10.08; H27 14.67 8.64 10.65; H28 12.85 6.42 8.71; H29 12.06 6.38 10.28; H30 13.84 6.47 10.19"}, {"state": "AlF₃", "formula": "AlF₃", "bonded_neighbours_Å": {"Al1": "F4 1.63, F3 1.63, F2 1.63"}, "bader_charges_e": {"Al1": 2.6, "F4": -0.87}}, {"state": "Sn(acac)₂", "formula": "SnC₁₀H₁₄O₄", "bonded_neighbours_Å": {"Sn1": "O8 2.15, O22 2.15, O2 2.26, O16 2.26"}, "bader_charges_e": {"Sn1": 1.45, "O22": -1.25}}, {"state": "SnF(acac)", "formula": "SnC₅H₇O₂F", "bonded_neighbours_Å": {"Sn1": "F2 1.96, O9 2.13, O3 2.13"}, "bader_charges_e": {"Sn1": 1.44, "F2": -0.76, "O9": -1.25}}]}, "notes_on_the_results": {"doubts": ["In the surface with 2 acac on its Al atom and 2 F fewer the ligands come within 2.8 Å of their periodic images, so its energy is that of a crowded layer."]}, "run_times": ["r²SCAN+rVV10 relaxation in our DFT code, with the learned potential PET-MAD choosing the steps, 38 runs (150 to 180 atoms): 61 to 509 s each on 16 vCPUs (AMD EPYC, AMD EPYC 9755, Intel Xeon, Intel Xeon 6975P-C).", "r²SCAN+rVV10 single point in our DFT code, with a search for lower electronic states, 37 runs (150 to 180 atoms): 54 to 233 s each on 16 vCPUs (AMD EPYC, AMD EPYC 9755, Intel Xeon, Intel Xeon 6975P-C).", "search for low forms with the learned potential PET-MAD and D3(BJ), 12 runs (150 to 180 atoms): 1,335 to 7,473 s each on 16 vCPUs (AMD EPYC, Intel Xeon).", "search for low forms with the learned potential PET-MAD and D3(BJ), 2 runs (154 atoms): 2,964 to 3,187 s each on 32 vCPUs (AMD EPYC, Intel Xeon).", "rev-vdW-DF2 single point in our DFT code, with a search for lower electronic states, 5 runs (150 to 180 atoms): 95 to 166 s each on 16 vCPUs (AMD EPYC 9755, Intel Xeon).", "RPBE single point in our DFT code, with a search for lower electronic states, 5 runs (150 to 180 atoms): 62 to 84 s each on 16 vCPUs (AMD EPYC 9755, Intel Xeon).", "HSE06-D3(BJ) single point in our DFT code, with a search for lower electronic states, 4 runs (150 to 167 atoms): 13 to 21 s each on one H100.", "ωB97M-V single point in our DFT code, with a search for lower electronic states, 4 runs (150 to 167 atoms): 32 to 36 s each on one H100.", "HSE06-D3(BJ) single point in our DFT code, with a search for lower electronic states (180 atoms): 760 s on 16 vCPUs (AMD EPYC 9755).", "ωB97M-V single point in our DFT code, with a search for lower electronic states (180 atoms): 3,456 s on 16 vCPUs (Intel Xeon).", "search for a molecule's low forms with the learned potential OrbMol-v2, 6 runs (2 to 30 atoms): 16 to 932 s each on 8 vCPUs (AMD EPYC).", "r²SCAN+rVV10 relaxation of a molecule in our DFT code, with the learned potential OrbMol-v2 choosing the steps, 6 runs (2 to 30 atoms): 12 to 823 s each on 16 vCPUs (AMD EPYC).", "r²SCAN+rVV10 single point of a molecule in our DFT code, with a search for lower electronic states, 4 runs (2 to 16 atoms): 29 to 53 s each on 8 vCPUs (AMD EPYC).", "rev-vdW-DF2 single point of a molecule in our DFT code, with a search for lower electronic states, 4 runs (2 to 16 atoms): 18 to 34 s each on 8 vCPUs (AMD EPYC).", "RPBE single point of a molecule in our DFT code, with a search for lower electronic states, 4 runs (2 to 16 atoms): 9 to 20 s each on 8 vCPUs (AMD EPYC).", "HSE06-D3(BJ) single point of a molecule in our DFT code, with a search for lower electronic states, 4 runs (15 to 30 atoms): 13 to 19 s each on one H200.", "ωB97M-V single point of a molecule in our DFT code, with a search for lower electronic states, 4 runs (15 to 30 atoms): 21 to 32 s each on one H200.", "HSE06-D3(BJ) single point of a molecule in our DFT code, with a search for lower electronic states, 2 runs (2 to 4 atoms): 19 to 20 s each on 8 vCPUs (AMD EPYC).", "ωB97M-V single point of a molecule in our DFT code, with a search for lower electronic states, 2 runs (2 to 4 atoms): 63 to 66 s each on 8 vCPUs (AMD EPYC).", "r²SCAN+rVV10 single point of a molecule in our DFT code, with a search for lower electronic states, 2 runs (29 to 30 atoms): 47 to 77 s each on 16 vCPUs (AMD EPYC).", "rev-vdW-DF2 single point of a molecule in our DFT code, with a search for lower electronic states, 2 runs (29 to 30 atoms): 32 to 62 s each on 16 vCPUs (AMD EPYC).", "RPBE single point of a molecule in our DFT code, with a search for lower electronic states, 2 runs (29 to 30 atoms): 17 to 27 s each on 16 vCPUs (AMD EPYC)."]}